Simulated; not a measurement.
{"material": "amorphous SiO₂/largely crystalline HfO₂ with an oxide layer of B, at 3.6×10¹⁴ cations/cm²", "family": "thinner and thicker dipole layers between amorphous silica and largely crystalline hafnia", "design": {"dopant": "B", "codopant": null, "share": 50, "cations": 4}, "added_cations_1e14_per_cm2": {"B": 3.63}, "method": "Learned potentials made this structure. NEP89 quenched the two films, and PET-MAD relaxed them, and then, with every mass set to 25 u, melted the middle of the stack at 5000 K, held it at 3200 K for 4.5 ps, cooled it to 1400 K in 9 ps and then to 100 K, and relaxed it. r²SCAN at 500 eV (PAW, Γ point, dipole correction) then relaxed it for up to 12 steps, towards 0.12 eV/Å. Atoms tagged 0 stayed where the potentials put them, and those tagged 2 moved as one body. The undoped stacks' and crystalline oxides' values were calculated beforehand in the DFT code, with the same PAW files. A threshold shift is the vacuum step of a blank, which is the same stack with a layer of HfO₂, less this stack's. The blank's layer has as many cations as this one. What HSE06 adds to the blank is taken from a blank with eight. No cell was tested for whether bonds still join the silica to the hafnia.", "check_against_measurements": "At this dose the method failed its check. With La, Al and Y, mean shifts from the blank were 0.165 V off, where predicting no shift gives 0.166, though the three came out in the measured order. From the stack with no layer, which wasn't the check's zero, they were 0.05 V off. The measured values were interpolated or scaled from other doses, and the other elements and quantities are unchecked at this one. No measured shift was compared for B.", "limits": "There is no silicon channel, gate metal or fixed charge, and the layer was put at the interface by hand. The potentials have no explicit long-range electrostatics. PET-MAD's energies favour large dipoles more than r²SCAN's do, so it probably exaggerates differences between layers. The slab's free faces can set its gap. The melt's height is fixed by an assumed volume for each oxide, which the added thickness mostly repeats.", "note": "This is one small glass. Its step scatters from glass to glass by 0.6 to 1.2 V, depending on the layer, so only the mean of many is a prediction. A state's shares are as the DFT code divides it among the atoms, and another division would give other shares.", "zero_of_the_shifts": "The blank only adds HfO₂ to HfO₂, which should shift nothing, yet its vacuum step lies 0.21 ± 0.05 V from that of the stack with no layer, for an unknown cause. So the zero of these shifts is unsure by about that much, and those from the blank were mostly more negative than the measured ones. This layer's mean shift is negative from the blank and positive from the stack with no layer, so the calculation doesn't show which way it moves a threshold.", "threshold_shift_of_all_cells_V": {"mean": -0.098, "standard_error": 0.08, "cells": 127, "mean_from_the_stack_with_no_layer": 0.111}, "r2SCAN": {"vacuum_step_hafnia_less_silica_eV": -1.453, "slab_gap_eV": 3.995, "highest_filled_state_shares": {"O": 0.96, "Si": 0.0, "Hf": 0.04, "B": 0.0}, "lowest_empty_state_shares": {"O": 0.45, "Si": 0.0, "Hf": 0.55, "B": 0.0}, "threshold_shift_V": -0.214, "largest_force_left_eV_per_angstrom": 0.067, "dopants": {"B": {"effective_coordination_number": 2.95, "oxygen_bond_angstrom": 1.375, "share_of_its_oxygens_on_Si": 0.08, "share_of_its_oxygens_on_Hf": 0.92}}, "Si_O_Si_bridges": 47, "oxygens_on_one_Si": 2, "O_O_bonds": 0}, "structure_from_the_learned_potentials": {"cell_angstrom": [10.5, 10.5, 28.0], "elements": "O O O Si O O Si O O Si Si Si O O Si Si O Si O Si O Si Si Si O O Si O Si O O O Si Si O O Si O O Si O O Si O O O O O O O O O O Si O Si Si O O Si O O O O O O O O Si O O O O O O O Hf Hf Hf Hf Hf Hf O Hf O Hf O O O O Hf O Hf O O O Hf O O Hf O O O O O O Hf Hf O O O O Hf Hf O O O O O O O O O O Hf O O O O O Hf Hf Hf Hf O Hf O Hf O O O O O Hf O B O B O O O B B O", "tags": "1001000010000011101111011111001000101000010000101111001100011000011101012112222121111112122211222211221111112121212121112122212122112222121212211111111111", "positions_angstrom": [[7.801, 8.763, 14.954], [1.394, 6.51, 7.631], [8.62, 4.161, 5.374], [0.561, 6.686, 11.358], [8.257, 10.079, 8.914], [5.277, 7.773, 5.846], [3.845, 8.242, 6.414], [9.301, 0.424, 6.812], [5.014, 8.349, 10.332], [4.896, 7.31, 9.124], [1.675, 0.043, 9.0], [8.517, 4.153, 8.502], [9.757, 8.275, 7.545], [2.667, 0.768, 7.963], [8.218, 10.448, 10.529], [7.055, 2.629, 11.248], [5.7, 2.423, 12.14], [6.628, 7.547, 6.7], [4.247, 5.987, 9.813], [2.732, 0.187, 11.997], [4.125, 1.979, 10.12], [6.254, 6.671, 12.782], [4.367, 3.67, 6.417], [5.487, 9.163, 11.631], [6.78, 9.984, 11.126], [9.866, 5.632, 11.837], [8.361, 5.339, 11.268], [0.355, 7.911, 12.393], [2.022, 5.938, 6.249], [6.277, 7.185, 8.267], [9.578, 9.842, 11.212], [3.202, 4.806, 6.282], [3.911, 0.792, 6.952], [8.727, 9.536, 7.463], [6.5, 2.815, 9.714], [3.847, 7.892, 8.018], [10.477, 9.474, 12.529], [3.892, 2.138, 5.994], [4.679, 3.568, 8.006], [0.535, 7.675, 8.352], [0.061, 2.708, 6.543], [7.807, 3.938, 11.862], [7.195, 4.681, 6.044], [7.486, 8.92, 6.632], [1.434, 8.998, 8.596], [0.747, 5.16, 5.532], [9.403, 6.033, 16.288], [3.81, 9.864, 6.171], [0.176, 7.102, 9.838], [8.187, 1.487, 11.082], [6.032, 8.279, 12.872], [3.083, 1.698, 12.466], [7.202, 4.192, 7.582], [10.064, 4.243, 6.194], [7.272, 6.501, 11.499], [3.66, 5.639, 11.304], [5.148, 2.332, 8.935], [7.341, 6.294, 5.983], [0.371, 0.977, 8.798], [4.144, 2.582, 11.634], [2.249, 0.053, 10.474], [2.702, 7.331, 5.659], [9.688, 4.899, 7.645], [8.979, 2.593, 8.619], [5.714, 4.137, 5.566], [2.119, 6.202, 11.46], [3.561, 4.058, 11.494], [8.403, 5.137, 9.709], [9.943, 1.676, 7.667], [4.768, 6.126, 12.387], [5.21, 1.019, 7.948], [4.155, 9.915, 12.176], [9.936, 0.794, 22.626], [8.507, 0.44, 15.599], [5.332, 9.755, 16.62], [1.186, 3.187, 20.61], [2.939, 4.604, 21.091], [1.186, 1.942, 22.198], [8.192, 7.186, 22.201], [8.628, 4.825, 14.698], [6.438, 4.605, 21.091], [7.912, 1.473, 18.993], [1.762, 0.533, 16.754], [8.037, 5.453, 17.908], [0.081, 4.343, 14.501], [2.76, 7.752, 18.395], [6.469, 4.569, 18.949], [8.198, 8.436, 20.618], [1.536, 6.232, 14.861], [1.188, 5.715, 20.811], [9.939, 9.85, 21.104], [1.19, 8.436, 20.618], [10.225, 0.554, 17.028], [1.066, 6.597, 18.118], [9.942, 8.482, 22.58], [2.938, 8.484, 22.574], [8.188, 1.939, 22.196], [2.936, 3.237, 22.566], [3.226, 9.682, 18.896], [3.54, 6.047, 15.808], [9.937, 3.235, 22.571], [4.687, 0.466, 20.807], [9.584, 0.235, 18.858], [9.725, 4.688, 18.909], [4.108, 6.575, 17.751], [1.65, 4.498, 16.35], [4.758, 3.611, 18.422], [0.473, 7.37, 16.351], [4.689, 5.719, 20.803], [3.867, 4.419, 14.487], [6.435, 3.236, 22.562], [2.96, 4.441, 18.987], [2.936, 9.852, 21.1], [6.308, 8.132, 16.063], [2.942, 6.042, 22.619], [3.468, 1.866, 17.874], [8.19, 0.462, 20.812], [8.222, 2.953, 14.301], [2.432, 7.996, 16.482], [6.084, 2.044, 17.955], [2.937, 0.796, 22.622], [5.441, 2.601, 15.16], [1.185, 0.464, 20.813], [4.685, 3.192, 20.608], [6.437, 9.853, 21.099], [7.159, 7.139, 17.517], [6.439, 6.042, 22.618], [10.227, 9.119, 16.601], [8.193, 3.187, 20.61], [8.19, 5.715, 20.807], [7.308, 2.24, 15.801], [4.805, 0.236, 18.174], [4.686, 1.942, 22.192], [4.691, 7.188, 22.197], [9.938, 6.04, 22.623], [9.939, 4.602, 21.096], [1.409, 10.21, 12.803], [1.189, 7.187, 22.202], [4.644, 4.329, 16.594], [6.44, 8.484, 22.571], [9.616, 9.809, 13.843], [4.689, 8.441, 20.615], [6.435, 0.796, 22.62], [1.102, 4.346, 18.279], [7.148, 5.984, 13.957], [4.649, 3.694, 15.296], [8.764, 2.13, 17.346], [1.069, 4.94, 15.153], [6.6, 10.378, 19.042], [1.052, 2.353, 17.905], [7.555, 4.26, 16.376], [8.63, 9.804, 14.788], [2.136, 1.59, 17.495], [4.963, 7.113, 15.097]]}, "structure_after_r2SCAN": {"cell_angstrom": [10.5, 10.5, 28.0], "elements": "O O O Si O O Si O O Si Si Si O O Si Si O Si O Si O Si Si Si O O Si O Si O O O Si Si O O Si O O Si O O Si O O O O O O O O O O Si O Si Si O O Si O O O O O O O O Si O O O O O O O Hf Hf Hf Hf Hf Hf O Hf O Hf O O O O Hf O Hf O O O Hf O O Hf O O O O O O Hf Hf O O O O Hf Hf O O O O O O O O O O Hf O O O O O Hf Hf Hf Hf O Hf O Hf O O O O O Hf O B O B O O O B B O", "tags": "1001000010000011101111011111001000101000010000101111001100011000011101012112222121111112122211222211221111112121212121112122212122112222121212211111111111", "positions_angstrom": [[7.531, 8.564, 15.03], [1.394, 6.51, 7.631], [8.62, 4.161, 5.374], [0.611, 6.624, 11.312], [8.257, 10.079, 8.914], [5.277, 7.773, 5.846], [3.845, 8.242, 6.414], [9.301, 0.424, 6.812], [4.95, 8.309, 10.361], [4.896, 7.31, 9.124], [1.675, 0.043, 9.0], [8.517, 4.153, 8.502], [9.757, 8.275, 7.545], [2.667, 0.768, 7.963], [8.155, 10.378, 10.551], [7.022, 2.591, 11.278], [5.65, 2.406, 12.154], [6.628, 7.547, 6.7], [4.3, 5.939, 9.77], [2.632, 0.131, 12.035], [4.123, 1.922, 10.108], [6.236, 6.576, 12.832], [4.367, 3.67, 6.417], [5.403, 9.103, 11.677], [6.722, 9.89, 11.162], [10.006, 5.478, 11.733], [8.456, 5.236, 11.323], [0.372, 7.825, 12.358], [2.022, 5.938, 6.249], [6.277, 7.185, 8.267], [9.476, 9.755, 11.284], [3.202, 4.806, 6.282], [3.911, 0.792, 6.952], [8.727, 9.536, 7.463], [6.482, 2.822, 9.744], [3.847, 7.892, 8.018], [10.382, 9.344, 12.585], [3.892, 2.138, 5.994], [4.679, 3.568, 8.006], [0.535, 7.675, 8.352], [0.061, 2.708, 6.543], [7.838, 3.858, 11.936], [7.195, 4.681, 6.044], [7.486, 8.92, 6.632], [1.434, 8.998, 8.596], [0.747, 5.16, 5.532], [8.996, 5.655, 16.542], [3.81, 9.864, 6.171], [0.178, 7.08, 9.818], [8.114, 1.416, 11.096], [5.905, 8.166, 12.906], [3.034, 1.643, 12.462], [7.202, 4.192, 7.582], [10.064, 4.243, 6.194], [7.457, 6.436, 11.746], [3.686, 5.566, 11.241], [5.148, 2.332, 8.935], [7.341, 6.294, 5.983], [0.371, 0.977, 8.798], [4.095, 2.521, 11.62], [2.193, 0.028, 10.497], [2.702, 7.331, 5.659], [9.688, 4.899, 7.645], [8.979, 2.593, 8.619], [5.714, 4.137, 5.566], [2.184, 6.202, 11.404], [3.504, 3.992, 11.436], [8.321, 5.082, 9.754], [9.943, 1.676, 7.667], [4.829, 5.953, 12.329], [5.21, 1.019, 7.948], [4.056, 9.836, 12.22], [9.421, 0.317, 22.814], [8.318, 0.214, 15.581], [5.035, 9.432, 16.73], [0.672, 2.71, 20.798], [2.424, 4.128, 21.279], [0.671, 1.465, 22.386], [7.677, 6.71, 22.389], [8.178, 4.554, 14.915], [5.924, 4.129, 21.278], [7.388, 1.038, 19.193], [1.299, 0.117, 16.977], [7.539, 5.089, 18.116], [-0.394, 4.182, 14.554], [2.349, 7.3, 18.645], [5.971, 4.177, 19.126], [7.683, 7.959, 20.806], [1.128, 5.995, 14.984], [0.673, 5.238, 20.999], [9.424, 9.374, 21.292], [0.675, 7.959, 20.806], [9.763, 0.196, 17.223], [0.594, 6.238, 18.342], [9.427, 8.006, 22.768], [2.423, 8.008, 22.762], [7.673, 1.463, 22.384], [2.421, 2.76, 22.754], [2.802, 9.242, 19.067], [3.146, 5.746, 15.96], [9.422, 2.759, 22.759], [4.172, -0.011, 20.995], [9.085, -0.152, 19.051], [9.229, 4.265, 19.08], [3.654, 6.103, 17.952], [1.152, 4.233, 16.442], [4.242, 3.229, 18.585], [0.058, 7.036, 16.561], [4.175, 5.242, 20.991], [3.563, 4.189, 14.581], [5.92, 2.759, 22.75], [2.421, 4.012, 19.171], [2.421, 9.376, 21.288], [6.017, 7.834, 16.084], [2.428, 5.565, 22.807], [2.974, 1.478, 18.062], [7.675, -0.014, 21.0], [7.747, 2.706, 14.43], [2.01, 7.619, 16.749], [5.557, 1.647, 18.183], [2.422, 0.319, 22.81], [5.02, 2.278, 15.285], [0.67, -0.013, 21.001], [4.17, 2.716, 20.795], [5.922, 9.377, 21.287], [6.703, 6.772, 17.579], [5.924, 5.566, 22.806], [9.753, 8.751, 16.815], [7.678, 2.71, 20.798], [7.675, 5.239, 20.995], [6.887, 1.898, 15.905], [4.333, -0.169, 18.282], [4.171, 1.465, 22.38], [4.176, 6.712, 22.385], [9.423, 5.564, 22.811], [9.424, 4.125, 21.283], [1.282, 10.172, 12.829], [0.674, 6.711, 22.39], [4.102, 3.911, 16.747], [5.926, 8.008, 22.759], [9.468, 9.443, 13.913], [4.174, 7.964, 20.803], [5.92, 0.319, 22.808], [0.602, 4.041, 18.374], [6.871, 5.916, 14.182], [4.232, 3.38, 15.418], [8.208, 1.69, 17.531], [0.616, 4.72, 15.242], [6.072, 9.946, 19.235], [0.567, 2.035, 17.965], [7.108, 3.893, 16.573], [8.43, 9.543, 14.819], [1.658, 1.22, 17.659], [4.528, 6.881, 15.275]]}, "run_times": ["melt and quench of 2 cells with the learned potential PET-MAD, 64 runs (154 atoms): 2,157 to 5,452 s each on 4 vCPUs (AMD EPYC, Intel Xeon).", "r²SCAN relaxation, 128 runs (154 atoms): 102 to 802 s each on 16 vCPUs (AMD EPYC, Intel Xeon).", "HSE06 single point, 4 runs (154 atoms): 323 to 417 s each on 16 vCPUs (AMD EPYC)."]}